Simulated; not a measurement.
{"formula": "Sc3PtAl3Ge2", "space_group": "P-62m", "property": "Bader charges", "method": {"name": "r²SCAN, with Bader's analysis of the density", "program": "our DFT code", "known_error": "In our tests on over 100 crystals, our DFT code's and VASP's mean charges of an element differed by 0.01 e in the median, and by about 0.3 e at most, in perchlorates, where our DFT code's match a calculation with all the electrons."}, "notes": ["A Bader charge is not an oxidation state: in a salt it's usually smaller, and in an alloy it also counts how the atoms share the space.", "Our own script averages the atoms' charges, and gives any maximum of the density on a bond between two like atoms of a non-metal or metalloid to those atoms.", "Electrons between the atoms, as in an electride, count as an atom's unless the density has a maximum there.", "The values leave out spin–orbit coupling."], "structure": {"cell": {"a": 6.688, "c": 4.063}, "sites": [["Sc", "3f", 0.4163, 0, 0], ["Pt", "1a", 0, 0, 0], ["Al", "3g", 0.7612, 0, 0.5], ["Ge", "2d", "1/3", "2/3", 0.5]], "relaxed_in": "r²SCAN", "starting_structure": "a calculated one from the Open Quantum Materials Database"}, "values": {"mean_charges_e": {"Sc": 1.51, "Pt": -4.2, "Al": 1.55, "Ge": -2.49}, "mean_basin_volumes_Å3": {"Sc": 11.6, "Pt": 36.1, "Al": 8.9, "Ge": 29.9}}, "ground_state": {"method": "r²SCAN", "program": "our DFT code", "energy_above_hull_meV_per_atom": 0, "magnetic_order": "none"}, "run_times": {"this_property": ["Our DFT code, r²SCAN single point with Bader charges (9 atoms, 768 k-points): 35 s on 4 vCPUs (AMD EPYC)."]}}